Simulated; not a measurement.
{"material": "amorphous SiO₂/largely crystalline HfO₂ with an oxide layer of 75% Sm and 25% Al", "family": "dipole layers between amorphous silica and largely crystalline hafnia", "design": {"dopant": "Sm", "codopant": "Al", "share": 25}, "added_cations_1e14_per_cm2": {"Al": 1.81, "Sm": 5.44}, "method": "Learned potentials made this structure. NEP89 quenched the two films, and PET-MAD relaxed them, and then, with every mass set to 25 u, melted the middle of the stack at 5000 K, held it at 3200 K for 4.5 ps, cooled it to 1400 K in 9 ps and then to 100 K, and relaxed it. r²SCAN in our DFT code at 500 eV (PAW, Γ point, dipole correction) then relaxed it for up to 12 steps, towards 0.12 eV/Å. Atoms tagged 0 stayed where the potentials put them, and those tagged 2 moved as one body. The undoped stacks' and crystalline oxides' values were calculated beforehand in our DFT code, with the same PAW files. A threshold shift is the vacuum step of a blank, which is the same stack with a layer of HfO₂, less this stack's. The learned potential is poor for open 4f shells, so it melted Y in place of Sm, and only the DFT relaxation tells the two apart. There Sm is trivalent, with its 4f electrons held in the core, so their levels are left out of the gap.", "check_against_measurements": "This method missed its check: for six elements, differences between mean shifts were 0.32 V off, where 0.25 was allowed and predicting no change gives 0.44. That supports a large change's direction, and not its size. The other quantities are unchecked. Measured with Al alone, in other stacks: +40 mV for each 10¹⁴/cm² (Suarez-Segovia et al., IEEE Electron Device Letters), and +0.12 V for 0.56 nm of its oxide (Zheng et al., IEEE Transactions on Electron Devices, 2022). No measured shift was compared for Sm.", "limits": "There is no silicon channel, gate metal or fixed charge, and the layer was put at the interface by hand. The potentials have no explicit long-range electrostatics. PET-MAD's energies favour large dipoles more than r²SCAN's do, so it probably exaggerates differences between layers. The slab's free faces can set its gap. The melt's height is fixed by an assumed volume for each oxide, which the added thickness mostly repeats.", "note": "This is one small glass. Its step scatters from glass to glass by 0.6 to 1.2 V, depending on the layer, so only the mean of many is a prediction. A state's shares are as our DFT code divides it among the atoms, and another division would give other shares.", "caution": "Some of these results are doubtful; see the notes after them.", "zero_of_the_shifts": "The blank only adds HfO₂ to HfO₂, which should shift nothing, yet its vacuum step lies 0.26 ± 0.05 V from that of the stack with no layer, for an unknown cause. So the zero of these shifts is unsure by about that much, and those from the blank were mostly more negative than the measured ones.", "threshold_shift_of_all_cells_V": {"mean": -0.41, "standard_error": 0.08, "cells": 128, "mean_from_the_stack_with_no_layer": -0.145}, "r2SCAN": {"vacuum_step_hafnia_less_silica_eV": -2.331, "slab_gap_eV": 3.979, "highest_filled_state_shares": {"O": 0.94, "Si": 0.01, "Hf": 0.01, "Al": 0.0, "Sm": 0.03}, "lowest_empty_state_shares": {"O": 0.39, "Si": 0.0, "Hf": 0.61, "Al": 0.0, "Sm": 0.0}, "threshold_shift_V": 0.908, "largest_force_left_eV_per_angstrom": 0.731, "dopants": {"Al": {"effective_coordination_number": 3.91, "oxygen_bond_angstrom": 1.774, "share_of_its_oxygens_on_Si": 0.57, "share_of_its_oxygens_on_Hf": 0.43}, "Sm": {"effective_coordination_number": 5.03, "oxygen_bond_angstrom": 2.322, "share_of_its_oxygens_on_Si": 0.42, "share_of_its_oxygens_on_Hf": 0.62}}, "Si_O_Si_bridges": 40, "oxygens_on_one_Si": 16, "O_O_bonds": 0}, "structure_from_the_learned_potentials": {"cell_angstrom": [10.5, 10.5, 29.0], "elements": "O O Si O O O O O O Si Si O Si Si Si O O O Si O O O Si O O O Si Si O O Si O O O Si O Si O O Si O O O O O Si O Si O Si Si O O Si Si Si O O O O O Si O O O O Si Si O O O O Hf Hf O Hf O O Hf O Hf O O Hf Hf O Hf O Hf O O O O O O Hf O O O O O Hf O Hf O O Hf Hf O O Hf O O O O O O O O O Hf O O O O Hf O O Hf Hf Hf O O Hf O Hf Hf O O O O O Hf O Al O O O O O Sm Sm O O O O Sm Sm Sm O O Sm O Al", "tags": "10000100011111010100010000011110100100011101110110011100100100010010101011121212111122212122221111112211112121212221212212112212111122222222112211111111111111111111", "positions_angstrom": [[5.157, 4.192, 10.086], [2.27, 1.735, 8.33], [4.449, 5.534, 6.132], [8.019, 7.15, 5.14], [8.524, 3.012, 6.364], [0.764, 4.398, 10.3], [5.318, 6.712, 5.392], [0.569, 9.319, 8.58], [6.514, 10.289, 7.63], [2.802, 0.77, 9.555], [0.506, 7.567, 12.268], [5.846, 8.582, 9.693], [1.157, 0.13, 12.236], [2.65, 1.386, 14.523], [6.81, 8.898, 8.447], [10.316, 0.76, 13.009], [5.598, 1.404, 5.767], [8.341, 9.022, 9.07], [6.651, 0.181, 6.032], [6.735, 7.722, 7.338], [9.37, 0.597, 7.783], [5.949, 2.135, 12.167], [8.494, 4.187, 7.477], [1.124, 5.967, 8.255], [9.398, 8.479, 6.831], [2.342, 7.92, 7.109], [1.857, 1.486, 6.742], [9.677, 4.055, 10.083], [4.183, 1.314, 10.202], [4.968, 4.361, 14.833], [7.707, 1.218, 15.507], [7.057, 4.287, 8.177], [3.733, 4.755, 12.462], [2.818, 5.676, 6.038], [5.484, 4.293, 8.522], [2.341, 4.622, 14.872], [4.62, 2.615, 6.265], [8.17, 0.663, 5.595], [8.886, 5.684, 7.061], [6.18, 9.236, 11.155], [2.324, 0.224, 13.403], [5.601, 6.292, 11.381], [1.88, 10.378, 6.51], [0.75, 9.122, 11.929], [9.224, 2.866, 11.031], [1.536, 5.751, 9.867], [4.791, 5.529, 7.728], [3.649, 4.139, 13.969], [7.194, 8.373, 12.0], [1.972, 9.331, 7.744], [1.638, 6.504, 6.789], [8.709, 5.356, 10.359], [3.402, 2.545, 13.729], [4.398, 5.272, 11.07], [9.27, 1.555, 6.46], [6.573, 7.714, 5.718], [9.442, 7.188, 12.524], [0.367, 1.914, 6.183], [4.869, 4.063, 5.532], [9.279, 1.114, 16.018], [4.868, 2.918, 7.866], [9.285, 6.987, 6.178], [3.149, 9.836, 8.736], [6.781, 0.258, 10.732], [9.59, 3.572, 8.505], [6.321, 9.27, 5.245], [5.304, 0.987, 11.314], [9.541, 9.507, 8.087], [1.72, 0.718, 10.807], [3.066, 2.214, 5.945], [3.135, 5.734, 10.123], [0.346, 6.641, 5.787], [0.814, 4.532, 16.081], [8.592, 4.449, 19.773], [10.139, 0.215, 20.138], [3.156, 0.71, 22.323], [6.598, 0.503, 20.181], [8.406, 9.802, 21.844], [4.963, 9.543, 19.654], [6.655, 7.397, 23.858], [10.027, 1.68, 18.449], [0.378, 9.434, 15.249], [10.251, 5.804, 20.134], [6.633, 1.62, 18.335], [10.156, 5.958, 22.334], [3.152, 4.584, 23.808], [8.41, 3.293, 23.431], [8.774, 8.138, 18.508], [4.908, 8.545, 23.428], [6.827, 10.355, 15.522], [1.408, 7.074, 22.042], [4.905, 1.828, 22.037], [4.907, 7.076, 22.04], [3.154, 9.834, 23.791], [0.243, 6.768, 16.201], [8.238, 9.6, 19.757], [4.66, 5.777, 18.146], [8.349, 0.378, 18.257], [0.794, 3.194, 17.643], [2.859, 8.017, 16.269], [10.155, 7.396, 23.857], [3.156, 5.957, 22.334], [3.249, 0.481, 20.11], [1.394, 4.373, 19.65], [4.994, 0.325, 17.994], [1.238, 1.858, 15.175], [6.655, 5.96, 22.331], [7.616, 6.375, 11.673], [10.16, 2.143, 23.851], [8.177, 2.806, 18.816], [8.406, 8.548, 23.429], [1.138, 8.207, 18.644], [8.411, 4.552, 21.851], [1.41, 1.828, 22.032], [1.402, 9.799, 21.844], [10.305, 3.103, 19.976], [6.658, 9.84, 23.8], [3.275, 8.467, 19.746], [4.912, 9.8, 21.845], [10.161, 4.586, 23.809], [1.585, 9.811, 19.739], [3.156, 2.14, 23.858], [6.678, 5.335, 20.047], [4.989, 8.305, 17.829], [4.902, 4.55, 21.852], [4.906, 3.293, 23.433], [8.71, 5.48, 18.1], [6.657, 4.586, 23.802], [3.157, 7.187, 18.145], [4.683, 4.548, 19.705], [10.237, 6.857, 18.212], [3.04, 5.755, 20.205], [8.405, 7.077, 22.04], [10.158, 0.708, 22.324], [6.656, 2.146, 23.854], [1.406, 8.543, 23.429], [6.656, 0.711, 22.326], [3.159, 7.394, 23.86], [10.156, 9.838, 23.799], [8.408, 1.828, 22.038], [9.585, 4.581, 15.237], [5.244, 2.971, 18.625], [1.409, 3.292, 23.43], [1.406, 4.548, 21.849], [0.027, 0.584, 14.868], [1.194, 7.234, 13.713], [4.912, 9.956, 11.935], [1.578, 5.612, 17.971], [2.987, 3.257, 19.579], [7.646, 5.424, 13.354], [9.016, 6.656, 14.673], [4.851, 9.605, 16.054], [3.535, 0.817, 15.782], [7.801, 2.103, 14.161], [7.266, 6.42, 15.983], [6.602, 8.407, 19.88], [8.137, 1.543, 12.109], [3.216, 1.744, 18.014], [7.029, 4.217, 15.052], [1.311, 0.633, 18.242], [0.99, 6.884, 10.884], [6.754, 6.814, 18.047], [6.915, 2.297, 16.472], [1.341, 8.009, 15.308]]}, "structure_after_r2SCAN": {"cell_angstrom": [10.5, 10.5, 29.0], "elements": "O O Si O O O O O O Si Si O Si Si Si O O O Si O O O Si O O O Si Si O O Si O O O Si O Si O O Si O O O O O Si O Si O Si Si O O Si Si Si O O O O O Si O O O O Si Si O O O O Hf Hf O Hf O O Hf O Hf O O Hf Hf O Hf O Hf O O O O O O Hf O O O O O Hf O Hf O O Hf Hf O O Hf O O O O O O O O O Hf O O O O Hf O O Hf Hf Hf O O Hf O Hf Hf O O O O O Hf O Al O O O O O Sm Sm O O O O Sm Sm Sm O O Sm O Al", "tags": "10000100011111010100010000011110100100011101110110011100100100010010101011121212111122212122221111112211112121212221212212112212111122222222112211111111111111111111", "positions_angstrom": [[5.195, 4.206, 10.092], [2.27, 1.735, 8.33], [4.449, 5.534, 6.132], [8.019, 7.15, 5.14], [8.524, 3.012, 6.364], [0.745, 4.464, 10.337], [5.318, 6.712, 5.392], [0.569, 9.319, 8.58], [6.514, 10.289, 7.63], [2.866, 0.789, 9.516], [0.446, 7.619, 12.068], [5.825, 8.551, 9.672], [1.264, 0.05, 12.108], [3.054, 1.007, 14.133], [6.81, 8.898, 8.447], [10.664, 0.862, 13.042], [5.598, 1.404, 5.767], [8.34, 9.021, 9.083], [6.651, 0.181, 6.032], [6.735, 7.722, 7.338], [9.37, 0.597, 7.783], [6.17, 2.134, 12.14], [8.494, 4.187, 7.477], [1.124, 5.967, 8.255], [9.398, 8.479, 6.831], [2.342, 7.92, 7.109], [1.857, 1.486, 6.742], [9.675, 4.104, 10.059], [4.218, 1.379, 10.19], [4.846, 3.912, 14.776], [8.077, 0.952, 15.3], [7.057, 4.287, 8.177], [3.824, 4.711, 12.416], [2.818, 5.676, 6.038], [5.484, 4.293, 8.522], [2.244, 4.294, 14.599], [4.62, 2.615, 6.265], [8.17, 0.663, 5.595], [8.886, 5.684, 7.061], [6.144, 9.28, 11.096], [2.528, -0.167, 13.136], [5.55, 6.393, 11.29], [1.88, 10.378, 6.51], [0.449, 9.21, 11.734], [9.23, 2.937, 11.038], [1.542, 5.772, 9.83], [4.791, 5.529, 7.728], [3.606, 3.861, 13.775], [7.182, 8.474, 11.975], [1.972, 9.331, 7.744], [1.638, 6.504, 6.789], [8.698, 5.401, 10.228], [3.386, 2.301, 13.281], [4.407, 5.301, 11.022], [9.27, 1.555, 6.46], [6.573, 7.714, 5.718], [9.408, 7.187, 12.334], [0.367, 1.914, 6.183], [4.869, 4.063, 5.532], [9.645, 1.114, 15.902], [4.868, 2.918, 7.866], [9.285, 6.987, 6.178], [3.149, 9.836, 8.736], [6.728, 0.266, 10.53], [9.59, 3.572, 8.505], [6.321, 9.27, 5.245], [5.396, 1.082, 11.256], [9.541, 9.507, 8.087], [1.76, 0.714, 10.722], [3.066, 2.214, 5.945], [3.128, 5.712, 10.103], [0.346, 6.641, 5.787], [0.738, 4.506, 15.82], [8.73, 4.256, 19.417], [10.258, 0.044, 19.805], [3.284, 0.502, 21.988], [6.71, 0.362, 19.858], [8.534, 9.594, 21.509], [5.042, 9.414, 19.305], [6.783, 7.188, 23.523], [10.133, 1.506, 18.083], [0.431, 9.24, 15.085], [10.375, 5.634, 19.826], [6.712, 1.456, 18.036], [10.284, 5.749, 21.999], [3.28, 4.375, 23.473], [8.537, 3.085, 23.096], [8.919, 7.972, 18.259], [5.035, 8.336, 23.094], [7.417, 9.982, 15.23], [1.535, 6.866, 21.707], [5.033, 1.62, 21.703], [5.034, 6.868, 21.705], [3.282, 9.626, 23.456], [0.316, 6.632, 15.935], [8.35, 9.462, 19.43], [4.721, 5.591, 17.853], [8.442, 0.194, 17.909], [0.834, 3.061, 17.253], [2.963, 7.759, 15.951], [10.282, 7.188, 23.522], [3.284, 5.749, 22.0], [3.389, 0.291, 19.831], [1.535, 4.168, 19.315], [5.136, 0.146, 17.599], [1.872, 1.336, 15.239], [6.783, 5.752, 21.996], [7.588, 6.46, 11.478], [10.288, 1.935, 23.516], [8.3, 2.629, 18.464], [8.534, 8.339, 23.094], [1.283, 8.085, 18.291], [8.539, 4.344, 21.516], [1.538, 1.619, 21.697], [1.53, 9.591, 21.509], [10.43, 2.934, 19.638], [6.786, 9.631, 23.466], [3.378, 8.295, 19.453], [5.04, 9.592, 21.51], [10.289, 4.378, 23.474], [1.732, 9.688, 19.404], [3.284, 1.932, 23.523], [6.807, 5.102, 19.733], [5.056, 8.132, 17.562], [5.03, 4.342, 21.517], [5.034, 3.085, 23.098], [8.889, 5.298, 17.733], [6.785, 4.378, 23.468], [3.264, 7.023, 17.836], [4.783, 4.322, 19.353], [10.385, 6.718, 17.987], [3.143, 5.525, 19.896], [8.533, 6.868, 21.705], [10.286, 0.5, 21.99], [6.784, 1.938, 23.519], [1.534, 8.335, 23.094], [6.784, 0.502, 21.991], [3.287, 7.186, 23.525], [10.284, 9.629, 23.464], [8.536, 1.619, 21.703], [9.491, 4.515, 14.986], [5.399, 2.877, 18.157], [1.537, 3.084, 23.095], [1.534, 4.34, 21.514], [0.396, 0.44, 14.817], [1.286, 7.24, 13.404], [4.968, 10.071, 11.932], [1.666, 5.457, 17.68], [3.106, 3.056, 19.073], [7.58, 5.443, 13.083], [8.897, 6.725, 14.538], [5.342, 9.17, 15.584], [4.202, 0.491, 15.123], [8.144, 1.803, 13.934], [7.016, 6.51, 15.634], [6.704, 8.297, 19.567], [8.437, 1.215, 11.87], [3.273, 1.656, 17.235], [7.041, 3.85, 14.516], [1.451, 0.496, 17.922], [1.018, 7.014, 10.701], [6.846, 6.638, 17.828], [7.084, 1.947, 16.134], [1.429, 7.84, 15.055]]}, "notes_on_the_results": {"known_limit": "Where our DFT code holds a lanthanide's 4f shell in the core, it uses pslibrary's PAW files with an added f projector. That projector was set by agreement with VASP, so a repeat in VASP isn't wholly independent. "}, "run_times": ["melt and quench of 2 cells with the learned potential PET-MAD, 64 runs (164 atoms): 2,030 to 4,439 s each on 4 vCPUs (AMD EPYC, Intel Xeon).", "r²SCAN relaxation in our DFT code, 128 runs (164 atoms): 111 to 1,265 s each on 16 vCPUs (AMD EPYC, Intel Xeon).", "HSE06 single point in our DFT code, 4 runs (164 atoms): 467 to 897 s each on 16 vCPUs (AMD EPYC, Intel Xeon)."]}